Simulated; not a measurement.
{"formula": "BAs", "space_group": "F-43m", "property": "the optical frequencies, with the atoms that move in each", "method": {"name": "lattice dynamics at Γ, starting from the crystal as relaxed in r²SCAN+rVV10", "program": "our DFT code", "run_in": "r²SCAN+rVV10", "as_run": ["Our DFT code calculated the vibrations at Γ from displacements in r²SCAN+rVV10, for the relaxed crystal."], "in_general": "The harmonic frequencies at the zone centre of the primitive cell are calculated in the ground state's own method and magnetic order, for a metal or an insulator. They leave out the longitudinal shift, anharmonicity and the rest of the zone, so they can't show that a crystal is stable. Against 15 or more crystals' measurements, r²SCAN's and HSE06's highest frequency was typically 2 or 3% off, more if soft. Our DFT code gives the force constants, or VASP the forces on displaced atoms, from which our own scripts take them. The scripts impose the crystal's symmetry and the acoustic sum rule, and find the modes."}, "notes": ["Our DFT code calculated the vibrations at Γ from displacements in r²SCAN+rVV10, for the relaxed crystal."], "structure": {"cell": {"a": 4.775}, "sites": [["B", "4a", 0, 0, 0], ["As", "4c", 0.25, 0.25, 0.25]], "relaxed_in": "r²SCAN+rVV10", "starting_structure": "a measured one from the Crystallography Open Database"}, "values": {"lowest_optical_vibration_at_Γ_in_cm⁻¹": 701, "highest_vibration_at_Γ_without_the_longitudinal_shift_in_cm⁻¹": 701}, "notes_on_the_results": {"notes": ["Optical vibrations at Γ in cm⁻¹: 701 (×3). Its kinetic energy is 87% B and 13% As. In a polar crystal these are the transverse frequencies.", "Each element's frequency in cm⁻¹, if one of its atoms moved in every primitive cell, all in step, with the other atoms held, as a root mean square over sites and directions: B 656 and As 249. That leaves out the forces between an atom and its own copies, the nearest 3.4 Å away, so an atom that moved alone could be far faster. The root mean square of all the frequencies at Γ, with the three acoustic ones as zero, is 496 cm⁻¹."]}, "run_times": {"this_calculation": ["Our DFT code, r²SCAN+rVV10 finite-difference Γ-point phonons with their ground state (2 atoms, 7×7×7 k-mesh): 10 s on 4 vCPUs (Intel Xeon)."]}}